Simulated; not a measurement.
{"formula": "Ca2SnBi2", "space_group": "P6_3/mmc", "property": "electric field gradients and quadrupole couplings", "method": {"name": "r²SCAN+rVV10", "program": "dft", "known_error": "In our tests on 74 crystals, 83 quadrupole couplings of various elements lay typically 10% from the measured ones, and within 25% four times in five, though small ones can be far off."}, "notes": ["The gradients are for atoms at rest. Vzz is the tensor's principal value of largest size. A coupling is the size of eQVzz/h, for the isotope's tabulated quadrupole moment Q (Stone, IAEA, INDC(NDS)-0833, 2021, and for Bi arXiv:2503.19488). A site's number counts its element's sites in the structure's order. The gradients are calculated with harder PAW data than usual, which can change the gradients at elements other than Bi by about a tenth.", "Spin–orbit coupling is left out, which can move the gradients at and beside Sn and Bi. In our tests it moved some heavy elements' by next to nothing, and Bi's in Bi₂Se₃ by over half."], "caution": "Some of these results are doubtful; see the notes after them.", "values": {"sites": {"Ca": {"Vzz_1e21_V_per_m2": 0.69, "asymmetry": 0.0, "isotope": "43Ca", "quadrupole_coupling_size_MHz": 0.677, "highest_NQR_line_MHz": 0.145}, "Sn": {"Vzz_1e21_V_per_m2": 4.64, "asymmetry": 0.0}, "Bi1": {"Vzz_1e21_V_per_m2": 65.4, "asymmetry": 0.0, "Vzz_axis": "along c (towards a neighbouring Sn)", "isotope": "209Bi", "quadrupole_coupling_size_MHz": 668, "highest_NQR_line_MHz": 111}, "Bi2": {"Vzz_1e21_V_per_m2": -84.2, "asymmetry": 0.0, "Vzz_axis": "along c", "isotope": "209Bi", "quadrupole_coupling_size_MHz": 859, "highest_NQR_line_MHz": 143}}}, "structure": {"cell": {"a": 5.163, "c": 13.856}, "sites": [["Ca", "4f", "1/3", "2/3", 0.6], ["Sn", "2b", 0, 0, 0.25], ["Bi", "2a", 0, 0, 0], ["Bi", "2c", "1/3", "2/3", 0.25]], "relaxed_in": "r²SCAN+rVV10", "starting_structure": "a calculated one from the Alexandria database"}, "ground_state": {"method": "r²SCAN+rVV10", "program": "dft", "energy_above_hull_meV_per_atom": 104, "magnetic_order": "none"}, "notes_on_the_results": {"notes": ["By Löwdin's projections, Bi1's p orbital along the axis of Vzz holds 1.11 electrons, and the two across it 1.46 each on average; Bi2's p orbital along the axis of Vzz holds 1.49 electrons, and the two across it 1.03 each on average. These counts move charge from anions to cations, so they compare only between sites with like neighbours, and to about 0.03 electron. In our tests such counts followed large changes of a gradient, but not always those of about 10%.", "At Ca and Sn, a coarser mesh of k-points may change the gradient by up to a quarter, or by 0.04 × 10²¹ V/m² where it is small.", "The remaining notes are on the crystal's structure and ground state.", "Spin–orbit coupling takes the ground state's density of states at the Fermi level from 0.19 to 0.14 per eV per atom."]}, "run_times": {"this_property": ["r²SCAN+rVV10 single point with electric field gradients, 2 runs (10 atoms, 800 eV cutoff): 27 s (735 k-points) and 67 s (1,536 k-points) on 16 vCPUs.", "r²SCAN+rVV10 single point (10 atoms, 400 k-points): 32 s on 4 vCPUs (AMD EPYC).", "Together these used 27 vCPU-minutes."]}}